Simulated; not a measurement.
{"formula": "K4Al3Si3O12Cl", "space_group": "P-43n", "property": "band gap", "method": {"name": "HSE06, without phonons or spin–orbit coupling, but for the values that name the coupling", "program": "dft"}, "values": {"band_gap_eV": 6.3, "gap_type": "direct", "valence_top_at": "Γ", "conduction_bottom_at": "Γ", "least_direct_gap_eV": 6.3, "band_gap_with_spin_orbit_eV": 6.3}, "structure": {"cell": {"a": 9.283}, "sites": [["K", "8e", 0.1878, 0.1878, 0.1878], ["Al", "6c", 0.25, 0.5, 0], ["Si", "6d", 0.25, 0, 0.5], ["O", "24i", 0.0207, 0.3557, 0.6536], ["Cl", "2a", 0, 0, 0]], "relaxed_in": "r²SCAN", "starting_structure": "a calculated one from the Materials Project"}, "ground_state": {"method": "r²SCAN", "program": "dft", "energy_above_hull_meV_per_atom": 3, "band_gap_eV": 5.2, "magnetic_order": "none"}, "notes_on_the_results": {"notes": ["Spin–orbit coupling doesn't change the gap in r²SCAN on this structure, and so is taken not to change HSE06's."], "on_the_method": {"known_error": "In our tests on 19 crystals other than halides to which it gave over 6 eV, HSE06 missed the measured gap, mostly an edge of absorption, by 0.65 eV on average, and was usually too narrow."}}, "run_times": {"this_property": ["HSE06 single point (46 atoms, 2×2×2 k-mesh): 17 s on 32 vCPUs (AMD EPYC).", "r²SCAN+SOC single point with band energies (46 atoms, 3×3×3 k-mesh, with a search for the band edges over many further k-points): 2.6 min on 16 vCPUs (AMD EPYC).", "Together these used 51 vCPU-minutes.", "Of these, the runs added for a study of the band edges with spin–orbit coupling (methods run: r²SCAN+SOC) used 42 vCPU-minutes.", "A calculation may also rest on runs that weren't added for it."]}}